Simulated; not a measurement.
{"formula": "K2Fe(SO4)F3", "space_group": "Pbcn", "property": "phonon spectrum", "method": {"name": "harmonic phonons by finite displacements in r²SCAN+U", "program": "The DFT code for the forces and phonopy 4.13 for the interpolation, with our own scripts for the force constants and sums", "known_error": "In our tests of r²SCAN on magnetic insulators, mostly with a U, the highest optical frequency at Γ, without any longitudinal shift, was typically 1% from the measured one and at worst 35% (17 crystals), and the entropy, which lacks the spins' part, up to 22% too low (4)."}, "notes": ["The force constants are from frozen waves at 8 distinct wavevectors, on a superlattice that is at least 14 Å across.", "The LO–TO splitting is from Born charges and ε∞ found by perturbation theory with PBEsol+U, on the crystal as relaxed in PBEsol+U, with a U of 3.5 eV on Fe, so the longitudinal modes and the highest frequency are less sure than the rest.", "The optical frequencies at Γ are without the shift of the longitudinal modes.", "The sums over the modes are given whether or not the crystal survives to each temperature, and leave out anharmonicity, thermal expansion and the spins' part.", "An instability between the calculated wavevectors could be missed, as could a weak one to a uniform strain.", "The Debye temperature is that of a Debye spectrum with the same mean frequency, and can lie far from the usual one, which rests on the sound waves.", "The dispersion's lines are in the reciprocal axes of the conventional cell, and run from Γ up to the wave that doubles the primitive cell. A point with * is interpolated, which is least sure for the lowest branches, and can make a real mode imaginary. At ζ = 0 the longitudinal modes have their shift for that direction. Only the lowest and the highest modes are listed, and … stands for the rest.", "Wavevectors q are in the reciprocal axes of the conventional cell.", "The remaining notes are on the crystal's structure and ground state.", "In our tests on oxides, the gap in r²SCAN with a U missed measured ones by 0.5 eV on average, and was about as often too wide as too narrow.", "r²SCAN+U can choose the wrong magnetic order, or give one to a crystal that really has none."], "structure": {"cell": {"a": 10.955, "b": 8.412, "c": 7.167}, "sites": [["K", "8d", 0.1967, 0.3284, 0.1877], ["Fe", "4a", 0, 0, 0], ["S", "4c", 0, 0.6854, 0.25], ["O", "8d", 0.0582, 0.2081, 0.6054], ["O", "8d", 0.0967, 0.4086, 0.8352], ["F", "4c", 0, 0.1027, 0.25], ["F", "8d", 0.1661, 0.0596, 0.9751]], "relaxed_in": "r²SCAN+U (U = 2.5 eV on Fe)", "starting_structure": "a calculated one from the Materials Cloud three-dimensional crystals database, as copied in the data set Massive Atomic Diversity"}, "values": {"has_imaginary_modes": false, "highest_frequency_cm-1": 1265, "optical_frequencies_at_gamma_cm-1": [40, 48, 50, 51, 64, 66, 71, 73, 75, 80, 80, 81, 86, 91, 92, 93, 95, 98, 99, 103, 104, 105, 111, 117, 118, 120, 122, 123, 124, 127, 129, 136, 136, 136, 138, 140, 147, 147, 148, 150, 155, 157, 160, 170, 170, 171, 176, 177, 183, 186, 186, 194, 196, 198, 202, 205, 207, 208, 208, 210, 211, 212, 213, 218, 221, 244, 244, 248, 252, 256, 257, 269, 273, 276, 280, 280, 281, 318, 319, 384, 386, 399, 399, 432, 432, 438, 439, 443, 444, 446, 458, 494, 495, 504, 505, 512, 516, 520, 525, 528, 541, 594, 596, 597, 597, 598, 598, 600, 601, 655, 655, 666, 673, 967, 967, 973, 977, 979, 982, 1018, 1022, 1129, 1129, 1150, 1165, 1238, 1238, 1240, 1260], "highest_longitudinal_frequency_at_gamma_cm-1": 1265, "frequencies_at_zone_boundary_cm-1": {"q = (0, 1/2, 0)": [31, 31, 41, 41, 54, 54, 59, 59, 66, 66, 68, 68, 84, 84, 88, 88, 94, 94, 95, 95, 103, 103, 103, 103, 105, 105, 114, 114, 120, 120, 121, 121, 128, 128, 134, 134, 137, 137, 144, 144, 149, 149, 155, 155, 160, 160, 162, 162, 169, 169, 182, 182, 185, 185, 193, 193, 204, 204, 206, 206, 206, 206, 211, 211, 211, 211, 226, 226, 246, 246, 249, 249, 255, 255, 271, 271, 278, 278, 282, 282, 343, 343, 395, 395, 399, 399, 432, 432, 440, 440, 443, 443, 450, 450, 494, 494, 507, 507, 510, 510, 529, 529, 535, 535, 594, 594, 599, 599, 599, 599, 603, 603, 656, 656, 667, 667, 975, 975, 977, 977, 983, 983, 1018, 1018, 1142, 1142, 1174, 1174, 1238, 1238, 1249, 1249], "q = (1/2, 0, 0)": [32, 32, 32, 32, 52, 52, 55, 55, 67, 67, 69, 69, 82, 82, 84, 84, 92, 92, 97, 97, 102, 102, 102, 102, 110, 110, 114, 114, 117, 117, 128, 128, 129, 129, 129, 129, 134, 134, 148, 148, 154, 154, 160, 160, 162, 162, 168, 168, 176, 176, 185, 185, 185, 185, 195, 195, 201, 201, 207, 207, 210, 210, 210, 210, 211, 211, 220, 220, 244, 244, 250, 250, 257, 257, 271, 271, 278, 278, 281, 281, 319, 319, 385, 385, 399, 399, 432, 432, 439, 439, 444, 444, 450, 450, 494, 494, 505, 505, 514, 514, 522, 522, 555, 555, 596, 596, 598, 598, 599, 599, 601, 601, 655, 655, 673, 673, 967, 967, 978, 978, 981, 981, 1020, 1020, 1129, 1129, 1157, 1157, 1239, 1239, 1264, 1264], "q = (1/2, 1/2, 0)": [38, 38, 43, 43, 46, 46, 54, 54, 63, 63, 74, 74, 86, 86, 89, 89, 92, 92, 95, 95, 97, 97, 102, 102, 110, 110, 114, 114, 120, 120, 126, 126, 133, 133, 134, 134, 139, 139, 142, 142, 147, 147, 155, 155, 157, 157, 159, 159, 170, 170, 184, 184, 185, 185, 193, 193, 203, 203, 206, 206, 209, 209, 211, 211, 213, 213, 221, 221, 244, 244, 251, 251, 256, 256, 271, 271, 279, 279, 282, 282, 340, 340, 392, 392, 399, 399, 432, 432, 441, 441, 441, 441, 449, 449, 494, 494, 503, 503, 510, 510, 520, 520, 550, 550, 594, 594, 598, 598, 601, 601, 603, 603, 657, 657, 668, 668, 973, 973, 980, 980, 981, 981, 1018, 1018, 1148, 1148, 1159, 1159, 1239, 1239, 1254, 1254], "q = (0, 0, 1/2)": [40, 40, 48, 48, 58, 58, 64, 64, 71, 71, 74, 74, 78, 78, 80, 80, 94, 94, 101, 101, 102, 102, 103, 103, 111, 111, 116, 116, 120, 120, 127, 127, 127, 127, 134, 134, 142, 142, 144, 144, 146, 146, 153, 153, 158, 158, 162, 162, 171, 171, 174, 174, 194, 194, 196, 196, 199, 199, 203, 203, 209, 209, 213, 213, 230, 230, 233, 233, 244, 244, 244, 244, 265, 265, 268, 268, 303, 303, 312, 312, 325, 325, 328, 328, 412, 412, 425, 425, 440, 440, 440, 440, 482, 482, 483, 483, 515, 515, 515, 515, 525, 525, 531, 531, 596, 596, 596, 596, 600, 600, 602, 602, 661, 661, 664, 664, 972, 972, 973, 973, 1009, 1009, 1030, 1030, 1139, 1139, 1144, 1144, 1239, 1239, 1251, 1251], "q = (1/2, 1/2, 1/2)": [50, 50, 50, 50, 61, 61, 61, 61, 69, 69, 69, 69, 81, 81, 81, 81, 90, 90, 90, 90, 108, 108, 108, 108, 113, 113, 113, 113, 120, 120, 120, 120, 133, 133, 133, 133, 140, 140, 140, 140, 147, 147, 147, 147, 163, 163, 163, 163, 175, 175, 175, 175, 193, 193, 193, 193, 202, 202, 202, 202, 211, 211, 211, 211, 235, 235, 235, 235, 245, 245, 245, 245, 267, 267, 267, 267, 299, 299, 299, 299, 330, 330, 330, 330, 415, 415, 415, 415, 440, 440, 440, 440, 480, 480, 480, 480, 515, 515, 515, 515, 530, 530, 530, 530, 595, 595, 595, 595, 602, 602, 602, 602, 664, 664, 664, 664, 968, 968, 968, 968, 1012, 1012, 1012, 1012, 1147, 1147, 1147, 1147, 1245, 1245, 1245, 1245], "q = (1/2, 0, 1/2)": [51, 51, 51, 51, 56, 56, 56, 56, 69, 69, 69, 69, 84, 84, 84, 84, 90, 90, 90, 90, 109, 109, 109, 109, 117, 117, 117, 117, 119, 119, 119, 119, 129, 129, 129, 129, 139, 139, 139, 139, 151, 151, 151, 151, 165, 165, 165, 165, 170, 170, 170, 170, 193, 193, 193, 193, 201, 201, 201, 201, 212, 212, 212, 212, 232, 232, 232, 232, 243, 243, 243, 243, 267, 267, 267, 267, 307, 307, 307, 307, 327, 327, 327, 327, 417, 417, 417, 417, 440, 440, 440, 440, 480, 480, 480, 480, 515, 515, 515, 515, 532, 532, 532, 532, 596, 596, 596, 596, 601, 601, 601, 601, 662, 662, 662, 662, 973, 973, 973, 973, 1017, 1017, 1017, 1017, 1141, 1141, 1141, 1141, 1246, 1246, 1246, 1246], "q = (0, 1/2, 1/2)": [53, 53, 53, 53, 61, 61, 61, 61, 68, 68, 68, 68, 84, 84, 84, 84, 92, 92, 92, 92, 106, 106, 106, 106, 110, 110, 110, 110, 119, 119, 119, 119, 133, 133, 133, 133, 138, 138, 138, 138, 148, 148, 148, 148, 166, 166, 166, 166, 175, 175, 175, 175, 193, 193, 193, 193, 202, 202, 202, 202, 210, 210, 210, 210, 236, 236, 236, 236, 246, 246, 246, 246, 267, 267, 267, 267, 299, 299, 299, 299, 330, 330, 330, 330, 416, 416, 416, 416, 440, 440, 440, 440, 481, 481, 481, 481, 515, 515, 515, 515, 528, 528, 528, 528, 595, 595, 595, 595, 602, 602, 602, 602, 664, 664, 664, 664, 968, 968, 968, 968, 1013, 1013, 1013, 1013, 1148, 1148, 1148, 1148, 1244, 1244, 1244, 1244]}, "dispersion_cm-1": {"(ζ, 0, 0)": {"ζ = 0": [0, 0, 0, 44, 48, 50, 51, 64, 66, 71, 73, 75, 80, 81, 83, 86, 91, "…", 1165, 1238, 1240, 1260, 1265], "ζ = 1/4*": [17, 17, 32, 41, 45, 50, 52, 61, 63, 70, 72, 76, 77, 81, 85, "…", 1162, 1238, 1239, 1261, 1265], "ζ = 1/2": [32, 32, 32, 32, 52, 52, 55, 55, 67, 67, 69, 69, 82, 82, 84, 84, 92, 92, 97, 97, 101, 101, 102, 102, 110, 110, 114, 114, 117, 117, "…", 1020, 1020, 1129, 1129, 1157, 1157, 1239, 1239, 1264, 1264]}, "(0, ζ, 0)": {"ζ = 0": [0, 0, 0, 40, 48, 50, 51, 64, 66, 71, 73, 75, 80, 80, 81, 88, 91, 91, "…", 1178, 1238, 1238, 1240, 1260], "ζ = 1/4*": [21, 22, 36, 40, 47, 53, 58, 58, 64, 67, 70, 71, 78, 82, 89, "…", 1178, 1237, 1239, 1242, 1256], "ζ = 1/2": [31, 31, 41, 41, 54, 54, 59, 59, 66, 66, 68, 68, 84, 84, 88, 88, 94, 94, 95, 95, 103, 103, 103, 103, 105, 105, 114, 114, 121, 121, "…", 1018, 1018, 1142, 1142, 1174, 1174, 1238, 1238, 1249, 1249]}, "(0, 0, ζ)": {"ζ = 0": [0, 0, 0, 40, 48, 50, 60, 64, 66, 71, 73, 76, 80, 80, 81, 86, 91, 91, "…", 1165, 1238, 1238, 1240, 1265], "ζ = 1/4*": [25, 25, 48, 49, 52, 61, 64, 66, 66, 72, 72, 75, 77, 79, 79, 82, 86, 92, "…", 1158, 1238, 1239, 1243, 1260], "ζ = 1/2": [40, 40, 48, 48, 58, 58, 64, 64, 71, 71, 74, 74, 78, 78, 80, 80, 94, 94, 101, 101, 103, 103, 103, 103, 111, 111, 116, 116, 120, 120, "…", 1030, 1030, 1139, 1139, 1144, 1144, 1239, 1239, 1251, 1251]}}, "density_of_states": {"bin_width_cm-1": 100, "percent_of_modes": [16, 27, 17, 4, 9, 10, 5, 0, 0, 4, 2, 3, 3]}, "mean_frequency_cm-1": 365, "mean_frequency_by_element_cm-1": {"K": 116, "Fe": 270, "S": 678, "O": 504, "F": 272}, "debye_temperature_of_the_mean_frequency_K": 699, "widest_gap_cm-1": 294, "branch_groups": [{"branches": 96, "range_cm-1": [0, 495], "kinetic_energy_percent": {"F": 34, "O": 27, "K": 25, "Fe": 11}}, {"branches": 8, "range_cm-1": [503, 564], "kinetic_energy_percent": {"F": 45, "O": 33, "Fe": 20}}, {"branches": 8, "range_cm-1": [594, 603], "kinetic_energy_percent": {"O": 78, "S": 21}}, {"branches": 4, "range_cm-1": [655, 673], "kinetic_energy_percent": {"O": 74, "S": 23}}, {"branches": 8, "range_cm-1": [967, 1035], "kinetic_energy_percent": {"O": 76, "S": 23}}, {"branches": 4, "range_cm-1": [1129, 1178], "kinetic_energy_percent": {"O": 61, "S": 38}}, {"branches": 4, "range_cm-1": [1237, 1265], "kinetic_energy_percent": {"O": 55, "S": 45}}], "zero_point_energy_meV_per_atom": 67.8, "vibrational_free_energy_meV_per_atom": {"50 K": 67, "100 K": 65, "200 K": 51, "298 K": 30, "600 K": -71, "1000 K": -259}, "vibrational_entropy_J_per_K_mol_atoms": {"50 K": 2.7, "100 K": 8.0, "200 K": 17.3, "298 K": 24.3, "600 K": 39.0, "1000 K": 51.0}, "isochoric_heat_capacity_J_per_K_mol_atoms": {"50 K": 5.1, "100 K": 10.5, "200 K": 16.1, "298 K": 19.0, "600 K": 22.7, "1000 K": 24.0}, "isochoric_specific_heat_at_298_K_J_per_g_K": 0.728, "mean_on_site_force_constant_N_per_m": {"K": 36, "Fe": 323, "S": 1233, "O": 363, "F": 106}, "rms_displacement_along_one_axis_at_298_K_Å": {"K": 0.153, "Fe": 0.101, "S": 0.114, "O": 0.147, "F": 0.134}, "rms_displacement_along_one_axis_at_0_K_Å": {"K": 0.066, "Fe": 0.043, "S": 0.047, "O": 0.069, "F": 0.068}, "rms_displacement_by_axis_at_298_K_Å": {"K": {"a": 0.139, "b": 0.155, "c": 0.165}, "Fe": {"a": 0.104, "b": 0.108, "c": 0.089}, "S": {"a": 0.133, "b": 0.097, "c": 0.109}, "O": {"a": 0.163, "b": 0.138, "c": 0.138}, "F": {"a": 0.13, "b": 0.141, "c": 0.131}}}, "ground_state": {"method": "r²SCAN+U", "program": "dft", "energy_above_hull_meV_per_atom": 0, "magnetic_order": "antiferromagnetic"}, "notes_on_the_results": {"notes": ["The zone's boundary is listed only where a wave doubles the cell. The softest mode there has 33% of its kinetic energy on O, 30% on K, 15% on F, 11% on S and 11% on Fe. O moves furthest.", "The forces are those of its calculated antiferromagnetic order at 0 K."]}, "run_times": {"this_property": ["r²SCAN+U single point, 161 runs (spin-polarised): from 35 s (44 atoms, 32 k-points) to 5.6 min (88 atoms, 16 k-points) on 16 vCPUs, summing to 6.7 h.", "PBEsol+U single point, 2 runs (44 atoms, spin-polarised): 41 s (16 k-points) and 85 s (72 k-points) on 16 vCPUs (Intel Xeon).", "PBEsol+U relaxation (44 atoms, 16 k-points, spin-polarised, 6 steps): 50 s on 16 vCPUs (Intel Xeon).", "PBEsol+U single point with band energies, 3 runs (44 atoms, 72 k-points, spin-polarised): from 1.9 min (bands at 48 k-points) to 2.0 min (bands at 27 k-points) on 16 vCPUs (Intel Xeon), summing to 5.8 min.", "PBEsol+U DFPT permittivity and Born charges with their ground state (44 atoms, 24 k-points, further k-points of its own for the field's response, spin-polarised): 2.5 min on 16 vCPUs (Intel Xeon).", "phonopy, phonon spectrum and thermal properties from given force constants (44 atoms): 13 s on 4 vCPUs (AMD EPYC).", "phonopy, phonon density of states from given force constants (44 atoms): 5 s on 4 vCPUs (AMD EPYC).", "phonopy, phonon dispersion from given force constants (44 atoms): 3 s on 4 vCPUs (AMD EPYC).", "Together these used 111 vCPU-hours."]}}